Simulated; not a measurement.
{"formula": "SrGa2S4", "space_group": "Fddd", "property": "surface energy and band edges", "of": {"face": "(0 0 1)", "terminations": ["half a plane of Sr, with S at 0.91 Å beneath it as cut", "half a plane of Sr, with S at 0.91 Å beneath it as cut"]}, "method": {"name": "r²SCAN on a slab, with HSE06 for the band edges that are marked so", "program": "dft", "known_error": "In our tests on ten faces, ionisation energies were on average 0.4 eV off in HSE06 and 0.8 in r²SCAN, and up to 1.1 and 1.7 too low (MgO), and seven faces' affinities 0.3 and 0.4 eV off on average, and up to 0.9 and 1.2; the surface energy is untested."}, "notes": ["The cut leaves half of one plane on each side, and a face that ends in a whole plane can have very different values.", "The cut breaks 12.7 Sr–S (3.11 to 3.14 Å) bonds per nm², for the two new faces together.", "The slab's two sides end in the same planes, but their atoms may lie differently, so its energy and stress are their means, and any pair of numbers has one for each.", "The slab is bare and stoichiometric. A learned potential (PET-OMat) chose its cut and starting positions, from which r²SCAN relaxed it, with its middle held. A reconstruction may have been missed.", "The remaining notes are on the crystal's structure and ground state.", "The gap in r²SCAN is typically 20 to 30% too narrow, by our tests."], "values": {"mean_surface_energy_J_per_m2": 0.53, "ionisation_energy_eV": [4.62, 4.62], "electron_affinity_eV": [1.35, 1.35], "ionisation_energy_hse06_eV": [5.01, 5.02], "electron_affinity_hse06_eV": [1.02, 1.03], "mean_tensile_surface_stress_averaged_over_directions_N_per_m": -0.4, "outer_atoms_move_out_from_slab_middle_A": [{"Sr": -0.57}, {"Sr": -0.57}]}, "structure": {"origin_choice": 2, "cell": {"a": 12.257, "b": 20.592, "c": 21.041}, "sites": [["Sr", "8a", 0.125, 0.125, 0.125], ["Sr", "8b", 0.125, 0.125, 0.625], ["Sr", "16g", 0.125, 0.125, 0.3733], ["Ga", "32h", 0.0858, 0.3037, 0.2498], ["Ga", "32h", 0.1235, 0.2627, 0.7505], ["S", "32h", 0.0011, 0, 0.9182], ["S", "32h", 0.0012, 0.2503, 0.6685], ["S", "32h", 0.0062, 0.3451, 0.499], ["S", "32h", 0.0149, 0.0773, 0.751]], "relaxed_in": "r²SCAN", "starting_structure": "a calculated one from the Materials Project", "slab": {"atoms": 112, "thickness_A": 21.0, "surface_cell": {"a": 11.98, "b": 11.98, "gamma": 118.5}}}, "ground_state": {"method": "r²SCAN", "program": "dft", "energy_above_hull_meV_per_atom": 0, "magnetic_order": "none"}, "run_times": {"this_property": ["The learned potential PET-OMat, first guess at the structure, which DFT may not use (56 atoms): 11 s on 4 vCPUs (AMD EPYC).", "The learned potential PET-OMat, screening and relaxations of candidate slabs, 4 runs: from 52 s (at most 128 atoms, 1 face) to 7.2 min (at most 200 atoms, 4 faces) on 16 vCPUs (Intel Xeon), summing to 16 min.", "r²SCAN single point, 14 runs: from 7 s (56 atoms, 12 k-points) to 4.8 min (168 atoms, 4 k-points, cell with vacuum) on 16 vCPUs, summing to 17 min.", "r²SCAN single point (56 atoms, 1 k-point, cell with vacuum): 47 s on 4 vCPUs (Intel Xeon).", "r²SCAN relaxation in a fixed cell, 6 runs (4 k-points, cell with vacuum): from 24 s (56 atoms, 5 steps) to 4.6 min (112 atoms, 9 steps) on 16 vCPUs, summing to 14 min.", "r²SCAN single point with band energies, 4 runs: from 6 s (56 atoms, 9 k-points, bands at 1 k-point) to 10 min (168 atoms, 4 k-points, bands at 12 k-points, cell with vacuum) on 16 vCPUs, summing to 20 min.", "r²SCAN single point with band energies (56 atoms, 4 k-points, bands at 1 k-point): 46 s on 4 vCPUs (Intel Xeon).", "HSE06 single point with band energies (56 atoms, 4 k-points, bands at 2 k-points): 71 s on 32 vCPUs (Intel Xeon).", "HSE06 single point, 3 runs (cell with vacuum): from 49 s (56 atoms, 1 k-point) to 4.0 min (56 atoms, 4 k-points) on 16 vCPUs (Intel Xeon), summing to 6.8 min.", "Together these used 20 vCPU-hours.", "These runs were for 3 cuts of its faces together."]}}